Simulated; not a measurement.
{"formula": "V2Rh3Cu", "space_group": "P2/m", "property": "altermagnetism and spin splitting", "method": {"name": "r²SCAN", "program": "dft", "known_error": "Its classing of a given order agreed with a second analysis for all 137 antiferromagnets in our tests, so it is as sure as the calculated order and structure."}, "notes": ["The remaining notes are on the crystal's structure and ground state.", "r²SCAN can give a metal moments that are too large, or that the real one lacks, and can choose the wrong order."], "structure": {"cell": {"a": 4.433, "b": 2.785, "c": 6.545, "beta": 98.06}, "sites": [["V", "2m", 0.199, 0, 0.3178], ["Rh", "1b", 0, 0.5, 0], ["Rh", "2n", 0.3001, 0.5, 0.6469], ["Cu", "1d", 0.5, 0, 0]], "relaxed_in": "r²SCAN", "starting_structure": "a calculated one from the Alexandria database"}, "values": {"is_altermagnet": false, "largest_spin_moment_within_a_sphere_μB": 0.89}, "ground_state": {"method": "r²SCAN", "program": "dft", "energy_above_hull_meV_per_atom": 80, "magnetic_order": "antiferromagnetic"}, "notes_on_the_results": {"notes": ["In the calculated order, spins are parallel out to 2.78 Å, and opposed in all of the V–V pairs at 3.16 Å and in all at 3.32 Å. The real crystal's pattern can be another.", "It isn't an altermagnet, since a translation takes one spin's atoms to the other's, which makes the two spins' bands the same at every k-point. None of the orders that were searched is one."]}}